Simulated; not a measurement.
{"formula": "AgRhIO6", "space_group": "P-31c", "property": "magnetic ordering temperature, exchange couplings and magnons", "method": {"name": "r²SCAN linear response, with a classical Monte Carlo", "program": "The DFT code and UppASD 6.0.2"}, "notes": ["These values belong to the calculated collinear order, which may well not be the real one, and another order would have others.", "The spins are turned slightly, with all the electrons free to relax, and the energy is mapped on E = −Σ J e·e over pairs of unit vectors, so a positive J favours parallel spins.", "The Curie–Weiss temperature is much rougher than an ordering temperature, and can have the wrong sign where couplings compete.", "A coupling's neighbours are the number of such pairs that an atom of its first site has, on average.", "The values leave out spin–orbit coupling.", "The remaining notes are on the crystal's structure and ground state.", "Without a U, r²SCAN can turn an insulating oxide or halide with moments into a metal.", "The magnetic orders were compared without spin–orbit coupling, which is strong on Rh, and can change which is lowest.", "r²SCAN can give a metal moments that are too large, or that the real one lacks, and can choose the wrong order."], "caution": "Some of these results are doubtful; see the notes after them.", "structure": {"cell": {"a": 5.173, "c": 9.817}, "sites": [["Ag", "2b", 0, 0, 0], ["Rh", "2c", "1/3", "2/3", 0.25], ["I", "2d", "2/3", "1/3", 0.25], ["O", "12i", 0.0106, 0.3756, 0.6406]], "relaxed_in": "r²SCAN", "starting_structure": "a calculated one from the Alexandria database"}, "values": {"curie_temperature_K": 97, "mean_field_temperature_K": 146, "curie_weiss_temperature_K": 146, "model_keeps_the_order": true, "magnon_bandwidth_meV": 115, "spin_wave_stiffness_meV_Å2": 164, "exchange_stiffness_pJ_per_m": 0.55, "mean_spins_with_what_they_induce_μB": {"Rh": 0.96}, "chief_couplings": [{"pair": "Rh–Rh", "distance_Å": 5.17, "neighbours": 6, "J_meV": 5.47}, {"pair": "Rh–Rh", "distance_Å": 5.75, "neighbours": 6, "J_meV": 1.68}, {"pair": "Rh–Rh", "distance_Å": 7.73, "neighbours": 6, "J_meV": 0.35}, {"pair": "Rh–Rh", "distance_Å": 9.3, "neighbours": 6, "J_meV": -0.4}, {"pair": "Rh–Rh", "distance_Å": 9.3, "neighbours": 6, "J_meV": -0.01}, {"pair": "Rh–Rh", "distance_Å": 11.83, "neighbours": 6, "J_meV": -0.23}, {"pair": "Rh–Rh", "distance_Å": 11.83, "neighbours": 6, "J_meV": -0.06}]}, "ground_state": {"method": "r²SCAN", "program": "dft", "energy_above_hull_meV_per_atom": 49, "magnetic_order": "ferromagnetic", "kind_of_order_is_decided_in_this_method": false}, "notes_on_the_results": {"notes": ["An oxide or a halide without a gap is often a false metal, whose couplings can be far from the real crystal's.", "In this calculation it is a metal. The moment on Ag (0.20 μB) counts as induced, and not as a spin. Induced moments are by Hirshfeld's partitioning.", "All of one atom's couplings add up to: Rh +37.8 meV. The model fades them out between 12 and 24 Å, and each sum is of the faded ones, though the chief couplings are given whole.", "In the model this order is stable against every small turn, so no spiral, canting or other order lies lower.", "Moments this small change their size as they turn, which the model leaves out, so the temperatures may be wrong by a factor of two or more.", "The magnons are from linear spin-wave theory without anisotropy. Their stiffness is the geometric mean of three principal values that run from 56 to 280 meV Å². The higher magnons would be broadened by the electrons' spin flips. The model holds these small moments at a fixed size, so its magnons may be far off.", "The response is on a k-mesh of 500 points, with a smearing of 0.1 eV.", "A metal's distant couplings converge slowly. In our test on 142 metals of up to 16 atoms, by the force theorem, a k-mesh 1.5 times as fine, with the couplings faded out by 36 Å, changed the mean-field temperature by a median 1%. It changed those stiffnesses and magnon speeds that we would give as values by a median 3%, and one in ten by over 14%, and it reversed the order's stability against small turns in 9 of the metals.", "The remaining notes are on the crystal's structure and ground state.", "The magnetic order is undecided, since the lowest states are too close to rank with confidence.", "The Ag and Rh ions lie on a symmetry axis and, by a rough count from the net moment, may have their d level partly filled, and no run started from a Jahn–Teller distortion that alternates from ion to ion. So r²SCAN could have missed a gap that needs such a distortion, or an order of the orbitals or charges."]}, "run_times": {"this_property": ["r²SCAN single point (18 atoms, 75 k-points, spin-polarised, light settings): 16 s on 4 vCPUs (Intel Xeon).", "r²SCAN single point with exchange couplings (18 atoms, 500 k-points, spin-polarised): 15 min on 8 vCPUs (Intel Xeon).", "UppASD, classical Heisenberg Monte Carlo temperature scan with the model's ground state and spin waves (2 spins and 514 couplings per cell, supercells of some thousands of spins): 3.5 min on 2 vCPUs (Intel Xeon).", "Together these used 2.1 vCPU-hours."]}}